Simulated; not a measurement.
{"formula": "Sr2CoSbO6", "space_group": "C2/m", "property": "barrier to an ion's migration", "of": {"ion": "Sr", "charge": 2, "mechanism": "vacancy", "path": "the easiest"}, "method": {"name": "r²SCAN+U (U = 2.3 eV on Co) in a supercell, on paths from nudged elastic bands in the learned potential PET-OMat", "program": "The DFT code, with UPET 0.3.1 and ASE 3.30 for the paths", "known_error": ""}, "notes": ["The barrier is the least energy, above the lowest form of one isolated vacancy, at which the hops that were found join into an endless path. The energy to make the vacancy, its binding to other defects, and zero-point motion are left out.", "The supercell has 80 atoms and repeats every 11.1 Å, with the crystal's lattice held. The vacancy is made by removing Sr²⁺, against a uniform background charge, so no polaron goes with it.", "The potential's own figures and the size corrections come from structures that the learned potential PET-OMat relaxed and DFT didn't. The potential was trained on PBE, and has no notion of charge.", "Each energy has its own size correction, for the strain between the defect and its periodic copies, which the potential finds in a cell of 320 atoms. By a sum over point charges, the charge's interaction with its copies makes the barrier too high by about 0.8 eV divided by the static permittivity, which wasn't calculated.", "The limiting hop is that of DFT's path, and needn't be the one that sets the potential's own barrier.", "The search follows a limited number of forms and hops, and can miss a lower path.", "Fixed settings of the search for hops, unless a run says otherwise: BFGS relaxes the defect's forms to 0.015 eV/Å or for 150 steps, whichever comes first. Each hop is first relaxed halfway along, in up to 5 of the roomiest ways past the atoms in between. Only hops that may bear on a barrier, and a few more, get a band, by one of those ways. Another way gets one only if its middle lies below that band's top, so a lower way can be missed. A band starts with 5 to 9 images between its ends, and has springs of 1 eV/Å² and the improved tangent. FIRE moves it to 0.3 eV/Å or for 25 steps, and then, with its top image climbing and looser limits for the others, to 0.04 eV/Å or for 80 steps. A band that passes a resting place is split there. A top image that hasn't settled is then moved on its own, by BFGS. A hop is given up if its ends relax to other places, if over 0.12 eV/Å is left on its top image, or if an atom jumps over 2.2 Å between images. In a larger cell BFGS relaxes each form and saddle to 0.01 eV/Å or for 110 steps, with a saddle kept from moving along its unstable mode, or along its band if none is found. It counts as lost there if its fastest atom's distance to one of its 4 nearest neighbours changes by over 0.3 Å. Any band still running 120 minutes into the search is stopped, and so is any relaxation at 180 minutes.", "Fixed settings of the denser bands in PET-OMat: up to 12 hops that still have no saddle, and may decide the easiest path or the barrier that was asked for, get such bands from two starts, and keep the lower. Those have 7 to 35 images between their ends, whatever number the run has set, and springs of 5 eV/Å². FIRE moves them whole for up to 250 steps, and only then do their top images climb, by BFGS. They are given up 220 minutes into the search, and in this potential the search's other two limits on time are 180 minutes longer than usual.", "Fixed settings of DFT's correction of a hop: it takes up to 10 quasi-Newton steps, which start from the potential's force constants and move no atom over 0.2 Å. They end once the next is predicted to change the energy by under 0.02 eV, or 0.06 after the last that is allowed, and that change is added. A saddle whose first forces reach 0.15 eV/Å (rms) is also tested by a step off it, if any step is left.", "The values leave out spin–orbit coupling.", "The remaining notes are on the crystal's structure and ground state.", "In our tests on oxides, the gap in r²SCAN with a U missed measured ones by 0.5 eV on average, and was about as often too wide as too narrow.", "r²SCAN+U can choose the wrong magnetic order, or give one to a crystal that really has none."], "caution": "Some of these results are doubtful; see the notes after them.", "values": {"barrier_eV": 2.91, "path_crosses_the_crystal": "along [101]", "hops_calculated_in_DFT": [{"between": "two Sr sites", "length_Å": 3.86, "direction": "along [101]", "saddle_above_the_lowest_form_eV": 2.88}, {"between": "two Sr sites", "length_Å": 3.85, "direction": "along [101]", "saddle_above_the_lowest_form_eV": 2.91}], "neighbours_of_the_moving_ion": {"at_the_limiting_saddle": "4 O at 2.32 Å and 2 Co at 2.98 Å", "nearest_other_atom_there": "Sb at 3.01 Å", "nearest_O_there_had_they_not_moved": "2.01 Å", "nearest_O_when_it_is_on_its_lattice_site": "11 at 2.57 to 2.95 Å"}, "size_correction_in_the_barrier_eV": -0.08, "by_the_learned_potential_alone": {"barrier_eV": 2.71, "energies_along_the_limiting_hop_without_size_correction_eV": [0.0, 0.23, 1.03, 2.16, 2.74, 2.14, 1.07, 0.26, 0.0], "limiting_hop_bows_by_Å": 0.0}}, "structure": {"cell": {"a": 9.544, "b": 5.648, "c": 5.687, "beta": 126.13}, "sites": [["Sr", "4i", 0.2497, 0, 0.7481], ["Co", "2a", 0, 0, 0], ["Sb", "2d", 0, 0.5, 0.5], ["O", "4i", 0.2435, 0, 0.1934], ["O", "8j", 0.0271, 0.2548, 0.2837]], "relaxed_in": "r²SCAN+U (U = 2.3 eV on Co)", "starting_structure": "a calculated one from the Materials Project"}, "ground_state": {"method": "r²SCAN+U", "program": "dft", "energy_above_hull_meV_per_atom": 5, "magnetic_order": "antiferromagnetic", "kind_of_order_is_decided_in_this_method": false}, "notes_on_the_results": {"notes": ["In PET-OMat the perfect supercell is slightly unstable: relaxed from small random shifts, its atoms end up to 0.17 Å from their sites, and its energy falls by 0.7 meV per atom, or 0.05 eV in all. The hops are those of the distorted supercell, with one of each kind standing for the rest.", "The supercell's net moment is 0.0 μB with the vacancy at rest, and 0.0 at the saddle. Each was started from one pattern of spins, and other states of the spins or orbitals, which weren't searched, could shift the barrier.", "On the potential's vacancy and saddle, r²SCAN+U found forces of 0.35 eV/Å (rms). Relaxing them in r²SCAN+U moved atoms by up to 0.12 Å. That took 1 step for the vacancy and 3 steps for the saddle.", "Of 8 candidate hops, the potential has a finished band for 4. The search dropped 4 of the 8 beforehand, for lying over about 5 eV halfway or for sliding to another resting place. With no correction for the cell's size, it has the limiting hop's top at 2.74 eV. The lowest hops that this calculation left to the potential are one of 4.02 Å along ⟨011⟩, with its top at 3.55 eV; one of 3.99 Å along ⟨011⟩, at 3.57 eV.", "Joining hops into one network in all three directions takes 3.74 eV, by a calculation that rests partly on structures which only the potential relaxed.", "To the potential this lattice is squeezed, with a mean pressure of 4.8 GPa, which can shift its own values. PET-OMat learned the oxides and fluorides of Co with a Hubbard U. PET-OMat takes no spins as input, and learned mostly from parallel ones.", "In the supercell the potential has 2.80 eV for the saddle that limits its own easiest path, and on the same structures, with no atom moved, a second potential, MACE-MPA-0, has 2.73 eV."]}, "run_times": {"this_property": ["The learned potential PET-OMat, relaxations and nudged elastic bands for a vacancy's hops, then single points of the smaller cell in MACE-MPA-0 (79 atoms, at least 4 paths, minima and saddles relaxed again with 319 atoms): 3.8 min on 16 vCPUs (Intel Xeon).", "The learned potential PET-OMat, finite-difference Hessian to precondition DFT's steps, 3 runs (79 atoms): 79 to 84 s each on 4 vCPUs (AMD EPYC), summing to 4.1 min.", "r²SCAN+U single point, 15 runs (79 atoms, 1 k-point, spin-polarised, charged cell): 68 s to 2.3 min each on 4 vCPUs (Intel Xeon), summing to 26 min.", "Together these used 3.0 vCPU-hours."]}}